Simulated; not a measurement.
{"formula": "Yb(OH)2Cl", "space_group": "Pnma", "property": "magnetic ordering temperature, exchange couplings and magnons", "method": {"name": "r²SCAN+rVV10 fit to collinear orders' energies, with a classical Monte Carlo", "program": "The DFT code and UppASD 6.0.2", "known_error": "Our tests had too few crystals with such spins to give its error."}, "notes": ["These values belong to the calculated collinear order, which may well not be the real one, and another order would have others.", "The couplings are from the energies of collinear orders, with the relaxed crystal held. 15 runs were made, in cells of up to 48 atoms. The k-meshes have 32 to 64 points.", "The Curie–Weiss temperature is much rougher than an ordering temperature, and can have the wrong sign where couplings compete.", "With the same couplings, quantum spins S would have mean-field and Curie–Weiss temperatures (S + 1)/S times as large as these classical ones.", "The remaining notes are on the crystal's structure and ground state.", "r²SCAN binds trivalent Yb too weakly, by about 0.6 eV for each Yb atom beyond its usual error, and divalent YbCl₂ by 0.4, in our tests against measurement. It also puts Yb's filled 4f levels too high, which narrows the gap of a compound of divalent Yb or closes it.", "Beside the open 4f shell of trivalent Ce, Eu or Yb, the gap in r²SCAN+rVV10 usually opens at the 4f levels, and was 4 to 8 times too narrow in our tests on five oxides.", "r²SCAN+rVV10 can choose the wrong magnetic order, or give one to a crystal that really has none."], "caution": "Some of these results are doubtful; see the notes after them.", "values": {"neel_temperature_K": null}, "structure": {"cell": {"a": 12.559, "b": 3.53, "c": 6.11}, "sites": [["Yb", "4c", 0.0546, 0.25, 0.2515], ["O", "4c", 0.0453, 0.25, 0.8678], ["O", "4c", 0.4185, 0.25, 1.0014], ["H", "4c", 0.1165, 0.25, 0.8063], ["H", "4c", 0.3453, 0.25, 0.0515], ["Cl", "4c", 0.2869, 0.25, 0.6054]], "relaxed_in": "r²SCAN+rVV10", "starting_structure": "a calculated one from the Materials Project"}, "ground_state": {"method": "r²SCAN+rVV10", "program": "dft", "energy_above_hull_meV_per_atom": 0, "magnetic_order": "antiferromagnetic"}, "notes_on_the_results": {"notes": ["Because of the f moments of Yb, none of the figures below is given as a value.", "They are fitted to E = −Σ J e·e over pairs of unit vectors, so a positive J favours parallel spins. There are 7 couplings, out to 7.1 Å, which take in those of longer bonds. Of the couplings, 2 are too small to tell from none, and taken as none. The fit has no separate term for 3 bonds within that reach, the shortest at 6.26 Å, so their couplings are either missing or taken in by others. The model lacks a coupling between spins two steps apart along a row of neighbours, at 7.1 Å, which no order in a merely doubled cell can show. The fit misses the energies by 0.01 meV per spin, where those energies span 22 meV per spin. The spins are Yb 1.0 μB, by the orders' net moments. Spin–orbit coupling is left out, and the functional describes the f moments of Yb badly, so what follows may be far from the truth.", "The chief couplings in meV, each with the first atom's number of such neighbours and how their spins lie: Yb–Yb −2.29 (2 at 3.53 Å, parallel), +4.93 (2 at 3.77 Å, opposed), −5.56 (2 at 3.80 Å, opposed), +2.74 (2 at 6.11 Å, parallel), +1.38 (4 at 7.06 Å, parallel).", "All of one atom's couplings add up to: Yb +7.69 meV. In such a sum each counts as positive where it favours this order. In the model, parallel spins lie 1.3 meV per spin above this order, with the structure held.", "Cooled in UppASD, the model ends in a spiral or canted state, 1.9 meV per spin below this order. That gain is 32.9% of the cooled state's energy. In that state the Yb–Yb pairs at 3.77 Å that are opposed in this order have a mean cosine of +0.41, and the Yb–Yb pairs at 3.80 Å that are opposed in this order have a mean cosine of −0.59.", "In a classical Monte Carlo (UppASD) the cooled state orders at 10 K, against 44 K in mean field. That state isn't the collinear order that was calculated. In one direction its order has next to no stiffness, since its layers or chains are hardly coupled or since couplings cancel, and a lone layer or chain of such spins never quite orders. So the Monte Carlo's figure is only an estimate: the temperature at which the order spreads across the finite sample that was simulated, or across one of its layers. Whether and where the real crystal orders would depend on its anisotropy and on quantum fluctuations, which are left out. The Curie–Weiss temperature is +20 K for these classical spins."]}, "run_times": {"this_property": ["r²SCAN+rVV10 single point, 15 runs (spin-polarised): from 15 s (24 atoms, 64 k-points) to 39 s (48 atoms, 36 k-points) on 16 vCPUs (AMD EPYC), summing to 6.6 min.", "UppASD, classical Heisenberg Monte Carlo temperature scan with the model's ground state (4 spins and 24 couplings per cell, supercells of some thousands of spins): 40 s on 16 vCPUs (AMD EPYC).", "Together these used 1.9 vCPU-hours."]}}